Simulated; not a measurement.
{"formula": "Mg2CrRh9", "space_group": "P4/mmm", "property": "electric field gradients and quadrupole couplings", "method": {"name": "r²SCAN", "program": "dft", "known_error": "In our tests on 74 crystals, none a known magnet or with a U, 83 quadrupole couplings lay typically 10% from the measured ones, but small ones can be far off, and in four salts with nearly degenerate d orbitals Fe's Mössbauer splittings were mostly 1.6 to 3 times too large."}, "notes": ["The gradients are for atoms at rest. Vzz is the tensor's principal value of largest size. A coupling is the size of eQVzz/h, for the isotope's tabulated quadrupole moment Q (Stone, IAEA, INDC(NDS)-0833, 2021). A site's number counts its element's sites in the structure's order.", "The gradients are those of the magnetic state, whose order, uneven filling of the orbitals or slight distortion can give a site a gradient or an asymmetry that the structure's symmetry forbids. Where it makes a site's atoms differ, the largest is given. An NQR line leaves out the hyperfine field of that order, which would split it.", "The remaining notes are on the crystal's structure and ground state.", "r²SCAN puts the magnetic metals Cr, Fe and Co too low in energy beside many of their compounds, so one that has been made can seem unstable, most of all where that element is among its competing phases.", "r²SCAN can give a metal moments that are too large, or that the real one lacks, and can choose the wrong order."], "caution": "Some of these results are doubtful; see the notes after them.", "structure": {"cell": {"a": 3.813, "c": 11.533}, "sites": [["Mg", "2g", 0, 0, 0.3324], ["Cr", "1a", 0, 0, 0], ["Rh", "1c", 0.5, 0.5, 0], ["Rh", "2e", 0, 0.5, 0.5], ["Rh", "2h", 0.5, 0.5, 0.3299], ["Rh", "4i", 0, 0.5, 0.1602]], "relaxed_in": "r²SCAN", "starting_structure": "a calculated one from the Alexandria database"}, "values": {"sites": {"Mg": {"Vzz_1e21_V_per_m2": 0.13, "asymmetry": 0.0, "Vzz_axis": "along c", "isotope": "25Mg", "quadrupole_coupling_size_MHz": 0.615, "highest_NQR_line_MHz": 0.185}, "Cr": {"Vzz_1e21_V_per_m2": -0.75, "asymmetry": 0.0, "isotope": "53Cr", "quadrupole_coupling_size_MHz": 2.73, "highest_NQR_line_MHz": 1.37}, "Rh1": {"Vzz_1e21_V_per_m2": -2.89, "asymmetry": 0.0}, "Rh2": {"Vzz_1e21_V_per_m2": 1.77, "asymmetry": 0.79}, "Rh3": {"Vzz_1e21_V_per_m2": -2.67, "asymmetry": 0.0}, "Rh4": {"Vzz_1e21_V_per_m2": -2.39, "asymmetry": 0.02}}}, "ground_state": {"method": "r²SCAN", "program": "dft", "energy_above_hull_meV_per_atom": 42, "magnetic_order": "antiferromagnetic"}, "notes_on_the_results": {"notes": ["At Cr, Rh1, Rh2, Rh3 and Rh4, a coarser mesh of k-points may change the gradient by up to a quarter, or by 0.04 × 10²¹ V/m² where it is small."]}, "run_times": {"this_property": ["r²SCAN single point with electric field gradients, 2 runs (24 atoms, spin-polarised): 38 s (576 k-points) and 39 s (294 k-points) on 16 vCPUs."]}}